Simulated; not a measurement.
{"formula": "FeRhGe2", "space_group": "Pmc2_1", "property": "magnetocrystalline anisotropy and orbital moments", "method": {"name": "r²SCAN with spin–orbit coupling, in the projected form, by second variation, summed by tetrahedra, without the spins' canting", "program": "dft", "known_error": "On 20 ferromagnetic metals in our tests, given their measured structures and orders, it had the measured easy direction for 16 and the anisotropy constant within a factor of two for 10, but another order can reverse its sign. r²SCAN has no unique form for spins that can tilt. On 60 random magnets with small cells, in the DFT code but with smearing, older PAW data and coarser k-meshes, the spin–orbit part in its multicollinear form, which we trust less, differed from the projected form's by a median of 21%, and had the other sign for 6."}, "notes": ["These values belong to the calculated collinear order, which may well not be the real one, and another order would have others.", "The anisotropy is for 0 K, and includes the dipolar energy. We haven't tested the orbital moments against measurements.", "An element's sites are numbered as they come in the structure.", "The remaining notes are on the crystal's structure and ground state.", "r²SCAN puts the magnetic metals Cr, Fe and Co too low in energy beside many of their compounds, so one that has been made can seem unstable, most of all where that element is among its competing phases.", "r²SCAN can give a metal moments that are too large, or that the real one lacks, and can choose the wrong order."], "structure": {"cell": {"a": 3.378, "b": 6.278, "c": 5.589}, "sites": [["Fe", "2a", 0, 0.0475, 0], ["Rh", "2b", 0.5, 0.4369, 0.0108], ["Ge", "2a", 0, 0.3234, 0.319], ["Ge", "2b", 0.5, 0.1801, 0.6881]], "relaxed_in": "r²SCAN", "starting_structure": "a calculated one from the Open Quantum Materials Database"}, "values": {"anisotropy_constant_MJ_per_m3": 0.74, "anisotropy_energy_meV_per_magnetic_atom": 0.27, "easy_axis": "a", "hard_axis": "c", "direction_is_clear_of_the_k_point_error": true, "orbital_moments_μB": {"spins along a": {"Fe": 0.067, "Rh": 0.003}, "spins along b": {"Fe": 0.067, "Rh": 0.001}}}, "ground_state": {"method": "r²SCAN", "program": "dft", "energy_above_hull_meV_per_atom": 70, "magnetic_order": "antiferromagnetic"}, "notes_on_the_results": {"notes": ["In the calculated order, spins are parallel out to 5.59 Å, and opposed in all of the Fe–Fe pairs at 6.28 Å and in all at 6.33 Å. The real crystal's pattern can be another.", "Spin–orbit coupling is added to the collinear state by second variation. In r²SCAN the spin moments within atomic spheres are Fe ±2.55, Ge1 ±0.04, Ge2 ±0.06 μB.", "The easiest direction is a. Spins along b cost 0.273 meV per magnetic atom more, and along c, the hardest, 0.396. The barrier between the first two is K = 0.74 MJ/m³, to within about 0.03 from the k-points and how they are summed.", "In meV per magnetic atom, the energy along b less that along a is made of +0.188 from spin–orbit coupling in second variation with smearing, +0.022 from removing the smearing and +0.063 from the dipolar fields between the atoms (without a sample's shape). Half the change in each element's spin–orbit energy is Fe +0.163, Rh +0.011, Ge +0.009. That splits what two elements cause together equally between them, and would add up to the first part if second order were exact.", "Orbital moments are means over a site's atoms, projected on orthogonalised (Löwdin) atomic orbitals, in second variation, and positive where parallel to the atom's spin.", "The dipolar part is summed over the spin density of the run without spin–orbit coupling. It leaves out each atom's field on itself, taking an atom to be all the points that lie nearest to it. With touching spheres as the atoms, it would be +0.064 meV per magnetic atom, in place of +0.063.", "In its projected form, r²SCAN sees the spin density only along the direction that is being tested, so a tilt of the spins away from that direction has no exchange field. Symmetry lets the spins cant when they lie along some of these directions. The projected form leaves out the energy of that canting, which can exceed the whole anisotropy, and reverse its sign.", "The finest k-mesh has 1,848 points. The directions' energies are summed on it by tetrahedra, which have no smearing but converge more slowly with the k-mesh. The density, the spin and orbital moments and the elements' shares have a Gaussian smearing of 0.1 eV. The PAW data and the cutoff, of 561 eV, are the defaults of the DFT code."]}, "run_times": {"this_property": ["r²SCAN single point (16 atoms, 231 k-points, spin-polarised): 35 s on 8 vCPUs (Intel Xeon).", "NumPy and SciPy, dipolar sum over the spin density: 5 s on 8 vCPUs (Intel Xeon).", "r²SCAN single point with force-theorem magnetic anisotropy, continued from the converged state (16 atoms, 231 k-points, 1,848-point k-mesh for the non-self-consistent bands, spin-polarised): 12 min on 8 vCPUs (Intel Xeon).", "Together these used 1.7 vCPU-hours."]}}